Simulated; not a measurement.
{"formula": "LiSH", "space_group": "Pmc2_1", "property": "spin–orbit splittings at the band edges", "method": {"name": "r²SCAN with spin–orbit coupling", "program": "dft", "known_error": "In our tests on 11 semiconductors with no atom heavier than tellurium, r²SCAN's split-off energies were typically 5% under the measured ones (in Carrier and Wei, arXiv:cond-mat/0403409), while its gaps are usually too narrow, and its spin splittings have had only one test against measurement (Sakano et al., arXiv:1205.3005)."}, "notes": ["The bands, and so the gap, were made self-consistent with spin–orbit coupling, with no atom moved.", "The remaining notes are on the crystal's structure and ground state.", "The gap in r²SCAN is typically 20 to 30% too narrow, by our tests."], "values": {"r²SCAN_gap_without_the_coupling_eV": 3.98, "r²SCAN_gap_with_the_coupling_eV": 3.98, "valence_top_at": "Γ", "conduction_bottom_at": "Γ", "valence_spin_splitting_meV": 0, "valence_spin_splitting_coefficient_α_eV_Å": "under 0.05", "conduction_spin_splitting_meV": 0, "conduction_spin_splitting_coefficient_α_eV_Å": "under 0.05"}, "structure": {"cell": {"a": 6.113, "b": 3.928, "c": 7.853}, "sites": [["Li", "4c", 0.25, -0.0004, 0], ["H", "2a", 0, 0.375, 0.2496], ["H", "2b", 0.5, 0.4974, 0.3146], ["S", "2a", 0, 0.0328, 0.2491], ["S", "2b", 0.5, 0.5008, 0.4858]], "relaxed_in": "r²SCAN", "starting_structure": "a calculated one from the Alexandria database"}, "ground_state": {"method": "r²SCAN", "program": "dft", "energy_above_hull_meV_per_atom": 0, "magnetic_order": "none"}, "notes_on_the_results": {"notes": ["Without the coupling, neither edge is a threefold level that lies clear of the other bands, so no split-off energy is given.", "Spins at the valence edge: the band's two branches lie within 1 meV of each other. Near Γ they have no splitting that is linear in k, or one with a coefficient under 0.05 eV Å.", "Spins at the conduction edge: the band's two branches lie within 1 meV of each other. Near Γ they have no splitting that is linear in k, or one with a coefficient under 0.05 eV Å. The fit gives about 0.017, which is too small to be resolved here."]}, "run_times": {"this_property": ["r²SCAN+SOC single point with band energies (12 atoms, 48 k-points, with a search for the band edges over many further k-points): 17 s on 16 vCPUs (Intel Xeon)."]}}